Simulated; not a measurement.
{"formula": "UCo2Ge2", "space_group": "I4/mmm", "property": "magnetic ground state among collinear orders", "method": {"name": "r²SCAN", "program": "dft", "known_error": "On compounds of Ce, Yb and the actinides in our tests, it told rightly whether a magnet has a net moment or is an antiferromagnet in 29 of 41, and gave moments to 30 of 43 that have no magnetic order."}, "notes": ["The moments are spins alone, and a site's is that within a sphere whose radius is about 0.4 of its atom's shortest bond.", "The values with spin–orbit coupling rest on a further run, with no atom moved and the spins started along c. All the others leave it out. A small change in an actinide's spin doesn't show that the coupling matters little.", "The polarisation is averaged over about 0.1 eV.", "Moments that are too large can reverse the polarisation's sign, as they do in iron.", "A partly filled 5f shell has several states in r²SCAN, and a calculation can end in one that is up to 0.1 eV per atom above the lowest, with another gap and another ranking of the magnetic orders. In our tests, r²SCAN's volumes for metals with moments on uranium ran from 4% too small to 7% too large.", "The moments on uranium are the spins alone, without the orbital moment, which opposes the spin and is usually as large or larger. The real moments on uranium, and their order, may be quite different, and in many such metals they vanish.", "The fillings of the 5f orbitals in these states weren't compared, so some of the difference between them may not be a coupling of the spins.", "In our tests r²SCAN made most magnetic metals' net moments too large, a few by over half. A weak moment can be several times too large, and even a large one may not be real.", "DFT can miss strong correlation in the 5f bands of uranium, so the real states at the Fermi level may be quite different."], "caution": "Some of these results are doubtful; see the notes after them.", "values": {"magnetic_order": "ferrimagnetic", "kind_of_order_is_decided_in_this_method": true, "net_moment_μB_per_formula_unit": 0.29, "magnetisation_T": 0.042, "site_moments_μB": {"U": 2.3, "Co": -1.22}, "spin_polarisation_at_fermi_level_percent": 11, "with_spin_orbit": {"sizes_of_spin_moments_μB": {"U": 2.09, "Co": 1.24}, "net_spin_moment_μB_per_formula_unit": 0.01}, "without_it_on_the_same_k_points": {"sizes_of_spin_moments_μB": {"U": 2.28, "Co": 1.25}, "net_spin_moment_μB_per_formula_unit": 0.17}, "list_of_orders": [{"order": "the ground state's order (spins opposed in none of the Co–Co pairs at 2.90 Å, all of the Co–U pairs at 3.13 Å and none of the Co–Co pairs at 4.72 Å)", "energy_meV_per_magnetic_atom": -68}, {"order": "spins opposed in none of the Co–Co pairs at 2.90 Å, half of the Co–U pairs at 3.13 Å and all of the Co–Co pairs at 4.72 Å (0.9 μB on Co)", "energy_meV_per_magnetic_atom": -29}, {"order": "spins opposed in half of the Co–Co pairs at 2.90 Å, half of the Co–U pairs at 3.13 Å and all of the Co–Co pairs at 4.72 Å", "energy_meV_per_magnetic_atom": -24}, {"order": "parallel spins (0.7 μB on Co)", "energy_meV_per_magnetic_atom": 0}, {"order": "spins opposed in all of the Co–Co pairs at 2.90 Å, half of the Co–U pairs at 3.13 Å and none of the Co–Co pairs at 4.72 Å (0.9 μB on Co)", "energy_meV_per_magnetic_atom": 44}]}, "measured": ["The measured magnetic order of its U atoms is antiferromagnetic, k = (0, 0, 1), at low temperature (quoted by Kuznietz et al., Solid State Communications, 1994).", "A real order can be non-collinear, or repeat over a longer distance than any of the few arrangements that are calculated.", "Measured: ordered moment 1.5 μB (polycrystal, for U, 13 K, neutron diffraction)."], "structure": {"cell": {"a": 4.116, "c": 9.454}, "sites": [["U", "2a", 0, 0, 0], ["Co", "4d", 0, 0.5, 0.25], ["Ge", "4e", 0, 0, 0.3677]], "relaxed_in": "r²SCAN", "starting_structure": "a measured one from the Crystallography Open Database"}, "ground_state": {"method": "r²SCAN", "program": "dft", "energy_above_hull_meV_per_atom": 0}, "notes_on_the_results": {"notes": ["By their coarse meshes of k-points, the list's energies can be several meV off.", "Spins are parallel out to 2.91 Å, and opposed in all of the Co–U pairs at 3.13 Å and in none of the Co–Co pairs at 4.12 Å.", "This is the lowest state found from ten collinear starts. The list's distances and energies, per U or Co atom, are from rougher runs with fewer k-points, on the structure relaxed from parallel spins. With the two compared states relaxed and with the full k-points, this state lies 70 meV per U or Co atom below parallel spins. The list leaves out further states, from −19.9 up."]}}